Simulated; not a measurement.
{"formula": "YHf2Rh2", "space_group": "I4/mmm", "property": "electric field gradients and quadrupole couplings", "method": {"name": "r²SCAN", "program": "dft", "known_error": "In our tests on 74 crystals, 83 quadrupole couplings of various elements lay typically 10% from the measured ones, and within 25% four times in five, though small ones can be far off."}, "notes": ["The gradients are for atoms at rest. Vzz is the tensor's principal value of largest size. A coupling is the size of eQVzz/h, for the isotope's tabulated quadrupole moment Q (Stone, IAEA, INDC(NDS)-0833, 2021).", "Spin–orbit coupling is left out, which can move the gradients at and beside Hf. In our tests it moved some heavy elements' by next to nothing, and Bi's in Bi₂Se₃ by over half."], "caution": "Some of these results are doubtful; see the notes after them.", "structure": {"cell": {"a": 4.45, "c": 10.823}, "sites": [["Y", "2a", 0, 0, 0], ["Hf", "4d", 0, 0.5, 0.25], ["Rh", "4e", 0, 0, 0.3823]], "relaxed_in": "r²SCAN", "starting_structure": "a calculated one from the Alexandria database"}, "values": {"sites": {"Y": {"Vzz_1e21_V_per_m2": 2.53, "asymmetry": 0.0}, "Hf": {"Vzz_1e21_V_per_m2": 18.1, "asymmetry": 0.0, "Vzz_axis": "along c", "isotope": "177Hf", "quadrupole_coupling_size_MHz": 1475, "highest_NQR_line_MHz": 316}, "Rh": {"Vzz_1e21_V_per_m2": -6.66, "asymmetry": 0.0}}}, "ground_state": {"method": "r²SCAN", "program": "dft", "energy_above_hull_meV_per_atom": 84, "magnetic_order": "none"}, "notes_on_the_results": {"notes": ["At Y and Rh, a coarser mesh of k-points may change the gradient by up to a quarter, or by 0.04 × 10²¹ V/m² where it is small."]}, "run_times": {"this_property": ["r²SCAN single point with electric field gradients, 2 runs (5 atoms): 23 s (1,600 k-points) and 45 s (3,888 k-points) on 4 vCPUs (Intel Xeon)."]}}